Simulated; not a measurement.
{"formula": "NbVB3", "space_group": "Cmcm", "property": "plasma frequency and Fermi velocity", "method": {"name": "r²SCAN", "program": "The DFT code and BoltzTraP2 26.3.1", "known_error": "In our tests on 28 metals, its plasma frequencies missed the measured ones by 13% in the median and were mostly too high, most of all in the magnets Fe and FeSn, at 1.7 and 2.6 times the measured."}, "notes": ["BoltzTraP2 interpolated the bands from 981 irreducible k-points. The sums over the Fermi surface are at 300 K, without spin–orbit coupling. The plasma frequency is Drude's, unscreened. All electrons are taken to have one mean free path λ, which isn't calculated. Correlations that make electrons heavier are left out."], "values": {"plasma_frequency_eV": 4.77, "rms_fermi_velocity_1e5_m_per_s": 4.65, "resistivity_times_mean_free_path_1e-16_ohm_m2": 10.8, "lowest_plasma_frequency_eV": 4.25, "highest_plasma_frequency_eV": 5.31, "resistivity_times_mean_free_path_along_best_axis_1e-16_ohm_m2": 8.88, "resistivity_times_mean_free_path_along_worst_axis_1e-16_ohm_m2": 13.5}, "structure": {"cell": {"a": 3.2, "b": 18.771, "c": 3.053}, "sites": [["Nb", "4c", 0, 0.0726, 0.25], ["V", "4c", 0, 0.7946, 0.25], ["B", "4c", 0, 0.3777, 0.25], ["B", "4c", 0, 0.4759, 0.25], ["B", "4c", 0, 0.673, 0.25]], "relaxed_in": "r²SCAN", "starting_structure": "a calculated one from the Alexandria database"}, "ground_state": {"method": "r²SCAN", "program": "dft", "energy_above_hull_meV_per_atom": 11, "magnetic_order": "none"}, "notes_on_the_results": {"notes": ["The plasma frequency is 5.31 eV along c, 4.70 along a and 4.25 along b, with a root mean square of 4.77. On their own k-mesh, these sums have 0.37 states per eV and atom at the Fermi level.", "The resistivity times λ is 8.88 × 10⁻¹⁶ Ω m² along c, 11.1 along a and 13.5 along b, with a harmonic mean of 10.8."]}, "run_times": {"this_property": ["r²SCAN single point with band energies, 5 runs (10 atoms, 528 k-points): from 7 s (bands at 396 k-points) to 11 s (bands at 981 k-points) on 16 vCPUs (AMD EPYC), summing to 40 s.", "BoltzTraP2, band interpolation and Boltzmann transport, 3 runs (10 atoms, 6 bands): from 8 s (396 irreducible k-points) to 11 s (981 irreducible k-points) on 4 vCPUs (AMD EPYC), summing to 28 s.", "Together these used 13 vCPU-minutes."]}}